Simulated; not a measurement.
{"formula": "Cr3Ti2O12", "space_group": "Pbcn", "property": "magnetic ground state among collinear orders", "method": {"name": "r²SCAN+U (U = 1 eV on Cr and 1.4 eV on Ti)", "program": "dft", "known_error": "On oxides and halides with a U in our tests, it told rightly whether a magnet has a net moment or is an antiferromagnet in 158 of 184, missed measured ordered moments by 0.3 μB on average, and gave an order to 10 of 11 that really have none. Its competing phases and elements may have used any of our builds. Put on one zero, their energies agreed within 0.13 meV per atom in nine of ten, but about one magnetic run in fifty ended in another state."}, "notes": ["The moments are spins alone, and a site's is that within a sphere whose radius is about 0.4 of its atom's shortest bond.", "A label such as Cr1 counts that element's sites, in the structure's order."], "caution": "Some of these results are doubtful; see the notes after them.", "values": {"magnetic_order": "antiferromagnetic", "kind_of_order_is_decided_in_this_method": true, "net_moment_μB_per_formula_unit": 0.0, "site_moments_μB": {"Cr1": [1.37, -1.37]}, "list_of_orders": [{"order": "the ground state's order (spins opposed in all of the Cr1–Cr1 pairs at 4.58 Å and half at 7.67 Å)", "energy_meV_per_magnetic_atom": -11.3}, {"order": "spins opposed in all of the Cr1–Cr1 pairs at 4.58 Å and none at 7.67 Å", "energy_meV_per_magnetic_atom": -11.0}, {"order": "spins opposed in all of the Cr1–Cr1 pairs at 4.58 Å and all at 7.67 Å", "energy_meV_per_magnetic_atom": -10.8}, {"order": "spins opposed in half of the Cr1–Cr1 pairs at 4.58 Å and half at 7.67 Å", "energy_meV_per_magnetic_atom": -5.7}, {"order": "parallel spins", "energy_meV_per_magnetic_atom": 0}]}, "structure": {"cell": {"a": 12.404, "b": 9.016, "c": 9.088}, "sites": [["Cr", "4c", 0, 0.0314, 0.25], ["Cr", "8d", 0.1439, 0.3973, 0.6142], ["Ti", "8d", 0.1204, 0.2341, 0.962], ["O", "8d", 0.0224, 0.335, 0.5828], ["O", "8d", 0.0947, 0.0851, 0.831], ["O", "8d", 0.0658, 0.1428, 0.1221], ["O", "8d", 0.1488, 0.4249, 0.0842], ["O", "8d", 0.1765, 0.3655, 0.7848], ["O", "8d", 0.2293, 0.3124, 0.5009]], "relaxed_in": "r²SCAN+U (U = 1 eV on Cr and 1.4 eV on Ti)", "starting_structure": "a calculated one from the Materials Project"}, "ground_state": {"method": "r²SCAN+U", "program": "dft", "energy_above_hull_meV_per_atom": 61}, "notes_on_the_results": {"notes": ["By their coarse meshes of k-points, the list's energies can be several meV off.", "Spins are opposed in all of the Cr1–Cr1 pairs at 4.58 Å. The spins form (012) layers 2.0 Å apart, two up and two down.", "This is the lowest state found from 15 collinear starts. The list's distances and energies, per magnetic atom, are from rougher runs with fewer k-points, on the structure relaxed from parallel spins. With the full k-points, and relaxed only where that promised a gain, this state lies 11.3 meV per magnetic atom below parallel spins. Relaxing this order promised next to no gain, so its structure is the one to which the parallel start relaxed. The list leaves out further states, from −5.5 up. The atoms that count as magnetic here are 1/3 of the Cr.", "The electrons with a U may settle in several states, and this is the lowest that a search found in this cell.", "In our tests on oxides of tetravalent or pentavalent Cr, so narrow a gap in r²SCAN with a U was typically a quarter of HSE06's. So it may be several times too narrow, though the only one that we could set against measurement was too wide."]}}